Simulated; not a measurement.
{"formula": "C13H20O3", "space_group": "P-1", "property": "effective masses", "method": {"name": "r²SCAN+rVV10 without spin–orbit coupling or phonons, as the bare bands' conductivity masses, averaged over each edge's carriers at 300 K", "program": "The DFT code and BoltzTraP2 26.3.1"}, "notes": ["A carrier's mass is the harmonic mean over directions.", "The distance to the next band is the least at one k-point, among the states within 0.1 eV of the edge.", "A density-of-states mass gives the effective density of states at 300 K, and can lie under the conductivity mass where a band isn't parabolic.", "Values are capped at 50 mₑ. A heavier mass is only rough, and the interpolation's noise can make it far too light.", "Coordinates of k are in the reciprocal axes of the conventional cell.", "The remaining notes are on the crystal's structure and ground state.", "In a crystal of molecules, the gap in r²SCAN+rVV10 was typically 35 to 45% narrower than by G₀W₀ in our tests."], "structure": {"cell": {"a": 5.889, "b": 9.604, "c": 10.702, "alpha": 108.33, "beta": 103.81, "gamma": 91.85}, "sites": [["C", "2i", 0.0104, 0.0633, 0.3686], ["C", "2i", 0.0424, 0.6743, 0.1201], ["C", "2i", 0.0653, 0.0964, 0.7236], ["C", "2i", 0.1044, 0.1531, 0.294], ["C", "2i", 0.136, 0.8277, 0.2218], ["C", "2i", 0.1885, 0.3125, 0.3784], ["C", "2i", 0.2273, 0.925, 0.1519], ["C", "2i", 0.2747, 0.4029, 0.3037], ["C", "2i", 0.3119, 0.0848, 0.2379], ["C", "2i", 0.3316, 0.8136, 0.3396], ["C", "2i", 0.4011, 0.1725, 0.16], ["C", "2i", 0.4335, 0.5791, 0.8318], ["C", "2i", 0.4796, 0.3336, 0.2478], ["H", "2i", 0.0342, 0.846, 0.795], ["H", "2i", 0.0349, 0.3921, 0.8311], ["H", "2i", 0.0919, 0.3199, 0.9674], ["H", "2i", 0.1298, 0.1626, 0.6697], ["H", "2i", 0.1369, 0.886, 0.5969], ["H", "2i", 0.1462, 0.0692, 0.4603], ["H", "2i", 0.1297, 0.4028, 0.2177], ["H", "2i", 0.183, 0.6185, 0.082], ["H", "2i", 0.2113, 0.1004, 0.811], ["H", "2i", 0.2578, 0.7515, 0.3934], ["H", "2i", 0.2608, 0.1666, 0.07], ["H", "2i", 0.2733, 0.5627, 0.5863], ["H", "2i", 0.2923, 0.6322, 0.8716], ["H", "2i", 0.3334, 0.5164, 0.3714], ["H", "2i", 0.3667, 0.4662, 0.7651], ["H", "2i", 0.4137, 0.9202, 0.4138], ["H", "2i", 0.454, 0.0873, 0.3263], ["H", "2i", 0.4269, 0.425, 0.0819], ["H", "2i", 0.4696, 0.7545, 0.3015], ["H", "2i", 0.4523, 0.8758, 0.877], ["O", "2i", 0.1961, 0.362, 0.4996], ["O", "2i", 0.2201, 0.8794, 0.0311], ["O", "2i", 0.3316, 0.6661, 0.6399]], "relaxed_in": "r²SCAN+rVV10", "starting_structure": "a measured one from the Crystallography Open Database"}, "values": {"electron_mass_mₑ": 14, "electron_masses_by_direction_mₑ": {"at 15° from c": 6.6, "at 3° from a": 20, "at 3° from the normal to the ac plane": "over 50"}, "electron_density_of_states_mass_mₑ": 9.0, "effective_density_of_conduction_states_at_300_K_per_cm3": 6.7e+20, "conduction_bottom_at": "zone-boundary point k = (0.5, 0, 0)", "distance_to_the_next_conduction_band_eV": 0.03, "hole_mass_mₑ": 6.5, "hole_masses_by_direction_mₑ": {"at 13° from [10−1]": 3.2, "at 13° from the normal to the ac plane": 9.6, "at 27° from the normal to the bc plane": 24}, "hole_density_of_states_mass_mₑ": 6.2, "effective_density_of_valence_states_at_300_K_per_cm3": 3.9e+20, "valence_top_at": "Γ", "distance_to_the_next_valence_band_eV": 0.02}, "ground_state": {"method": "r²SCAN+rVV10", "program": "dft", "energy_above_hull_meV_per_atom": 110, "magnetic_order": "none"}, "notes_on_the_results": {"notes": ["Electrons, whose edge lies at the zone-boundary point k = (0.5, 0, 0): 6.59 mₑ at 15° from c, 19.5 at 3° from a and 130 at 3° from the normal to the ac plane, with a harmonic mean of 14.2. Their density-of-states mass, with all bands and valleys, is 8.97 mₑ. At the edge's own wavevector, the next band lies 0.18 eV higher. Among the states within 0.1 eV of the edge, that vertical distance falls to about 0.03 eV.", "The remaining notes are on the crystal's structure and ground state.", "Its volume ends 8% smaller than in the measured structure from which it began. The calculation leaves out thermal and zero-point expansion."], "on_the_method": {"known_error": "We have no test on crystals of molecules or on bands as narrow as its electrons' and holes', whose masses depend strongly on the functional, and whose real carriers often hop as small polarons."}}, "run_times": {"this_property": ["r²SCAN+rVV10 single point with band energies, 5 runs (72 atoms, 16 k-points): from 10 s (bands at 7 k-points) to 49 s (bands at 320 k-points) on 16 vCPUs (AMD EPYC), summing to 2.6 min.", "BoltzTraP2, band interpolation and Boltzmann transport (72 atoms, 6 bands, 326 irreducible k-points): 4 s on 4 vCPUs (Intel Xeon).", "Together these used 43 vCPU-minutes."]}}